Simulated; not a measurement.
{"formula": "Mg2In2Te5", "space_group": "P-3m1", "property": "dielectric response", "method": {"name": "r²SCAN perturbation theory for the field, and r²SCAN+rVV10 finite displacements for the vibrations, at 0 K", "program": "dft", "known_error": "In our tests against measurements, in r²SCAN, electronic permittivities of main-group and closed-shell compounds were typically 4% too high (65 crystals), and static ones under 20 were 4% off (85, mostly measured at room temperature)."}, "notes": ["In our tests on crystals that have gaps under 1.5 eV and no Pb or Bi, the electronic permittivity was up to 40% off.", "The indices and the reflectance, at normal incidence, hold well below the gap and above the vibrations, and the polarisability is by Clausius and Mossotti's relation. A single permittivity is a mean over directions, and the single index and the reflectance follow from the mean electronic permittivity. The principal indices are listed lowest first, and the birefringence is their spread.", "Tensors have x along a and y in the plane of a and b, and a Born tensor is that of the atom at its site's listed position, with a row for each direction of the field. An element's sites are numbered in the structure's order.", "The listed frequencies are harmonic, at Γ and transverse, with each degenerate set given once. Stability away from Γ wasn't calculated.", "The values leave out spin–orbit coupling.", "The remaining notes are on the crystal's structure and ground state.", "Without spin–orbit coupling, a narrow gap in r²SCAN+rVV10 of a compound of Sb, Te, Hg or Tl can be too wide as well as too narrow.", "With spin–orbit coupling a gap in r²SCAN+rVV10 is usually too narrow, so it needn't be nearer the real one than the gap without."], "caution": "Some of these results are doubtful; see the notes after them.", "values": {"static_permittivity": 15.1, "electronic_permittivity": 8.05, "ionic_permittivity": 7.09, "refractive_index": 2.84, "principal_refractive_indices": [2.78, 2.78, 2.949], "birefringence": 0.169, "reflectance_below_the_gap": 0.229, "electronic_polarisability_Å3_per_formula_unit": 48.6, "static_permittivity_tensor": [[17.1, 0, 0], [0, 17.1, 0], [0, 0, 11.2]], "electronic_permittivity_tensor": [[7.73, 0, 0], [0, 7.73, 0], [0, 0, 8.69]], "born_charges_e": [{"site": "Mg", "mean": 2.48, "tensor": [[2.66, 0, 0], [0, 2.66, 0], [0, 0, 2.12]]}, {"site": "In", "mean": 2.53, "tensor": [[2.73, 0, 0], [0, 2.73, 0], [0, 0, 2.14]]}, {"site": "Te1", "mean": -2.89, "tensor": [[-3.06, 0, 0], [0, -3.06, 0], [0, 0, -2.57]]}, {"site": "Te2", "mean": -1.99, "tensor": [[-2.43, 0, 0], [0, -2.43, 0], [0, 0, -1.1]]}, {"site": "Te3", "mean": -1.57, "tensor": [[-1.42, 0, 0], [0, -1.42, 0], [0, 0, -1.88]]}], "infrared_active_frequencies_cm-1": [24, 48, 89, 130, 140, 189, 205, 218], "permittivity_that_each_adds": [0.03, 3.0, 0.02, 0.13, 1.19, 2.02, 0.49, 0.21], "other_optical_frequencies_cm-1": [23, 40, 48, 127, 140, 200, 212, 253], "highest_polar_longitudinal_frequency_cm-1": 235}, "structure": {"cell": {"a": 4.343, "c": 17.788}, "sites": [["Mg", "2d", "1/3", "2/3", 0.0967], ["In", "2d", "1/3", "2/3", 0.6706], ["Te", "1a", 0, 0, 0], ["Te", "2d", "1/3", "2/3", 0.4049], ["Te", "2d", "1/3", "2/3", 0.8228]], "relaxed_in": "r²SCAN+rVV10", "starting_structure": "a calculated one, made by putting other elements into a structure from the Materials Project or the Crystallography Open Database and relaxing it with the learned potential PET-OMat"}, "ground_state": {"method": "r²SCAN+rVV10", "program": "dft", "energy_above_hull_meV_per_atom": 20, "magnetic_order": "none"}, "notes_on_the_results": {"notes": ["The least direct gap is only 0.87 eV in r²SCAN+rVV10, whose gaps are usually too narrow, so the electronic permittivity and the figures that grow with it may be too large. In our tests r²SCAN's ε∞ was 7% above measurement in GaAs, but 29% in Cu₂O, whose band edge has d states.", "Of the 7.09 that the ions add to the mean permittivity, 3.00 comes from the vibration at 48 cm⁻¹ (kinetic energy 98% Te), 2.02 from that at 189 cm⁻¹ (85% Mg and 15% Te) and 1.19 from that at 140 cm⁻¹ (51% In and 49% Te). The polar vibrations' mean frequency, weighted by what each adds and taken over inverse squares, is 70 cm⁻¹.", "The lowest optical vibration's kinetic energy is 52% Te and 48% In, and the highest one's 94% Mg.", "The structure's symmetry forbids piezoelectricity.", "The remaining notes are on the crystal's structure and ground state.", "The crystal's relaxation moved far from the starting structure."]}, "run_times": {"this_property": ["r²SCAN+rVV10 finite-difference Γ-point phonons with their ground state (9 atoms, 98 k-points): 67 s on 16 vCPUs (Intel Xeon).", "r²SCAN DFPT permittivity and Born charges with their ground state (9 atoms, 98 k-points, 300-point k-mesh for the density and further k-points of its own for the field's response): 89 s on 16 vCPUs (AMD EPYC).", "Together these used 42 vCPU-minutes."]}}